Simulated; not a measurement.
{"formula": "Ca2SeS", "space_group": "P4/mmm", "property": "spin–orbit splittings at the band edges", "method": {"name": "r²SCAN with spin–orbit coupling", "program": "dft", "known_error": "In our tests on 11 semiconductors with no atom heavier than tellurium, r²SCAN's split-off energies were typically 5% under the measured ones (in Carrier and Wei, arXiv:cond-mat/0403409), while its gaps are usually too narrow, and its spin splittings have had only one test against measurement (Sakano et al., arXiv:1205.3005)."}, "notes": ["The bands, and so the gap, were made self-consistent with spin–orbit coupling, with no atom moved.", "The crystal has an inversion, which with time reversal keeps every level twofold, so no band's spins are split.", "The remaining notes are on the crystal's structure and ground state.", "The gap in r²SCAN is typically 20 to 30% too narrow, by our tests."], "caution": "The crystal's structure or ground state is in some doubt; see the notes after the results.", "structure": {"cell": {"a": 4.115, "c": 5.819}, "sites": [["Ca", "1a", 0, 0, 0], ["Ca", "1d", 0.5, 0.5, 0.5], ["Se", "1b", 0, 0, 0.5], ["S", "1c", 0.5, 0.5, 0]], "relaxed_in": "r²SCAN", "starting_structure": "a calculated one from the Alexandria database"}, "values": {"r²SCAN_gap_without_the_coupling_eV": 2.64, "r²SCAN_gap_with_the_coupling_eV": 2.55, "valence_top_at": "Γ", "conduction_bottom_at": "Γ", "valence_split_off_energy_eV": 0.26, "valence_spin_splitting_meV": 0, "valence_spin_splitting_coefficient_α_eV_Å": 0, "conduction_spin_splitting_meV": 0, "conduction_spin_splitting_coefficient_α_eV_Å": 0}, "ground_state": {"method": "r²SCAN", "program": "dft", "energy_above_hull_meV_per_atom": 16, "magnetic_order": "none"}, "notes_on_the_results": {"notes": ["Without the coupling, the valence edge at Γ has three levels within 14 meV. With it, the second pair of levels there lies 18 meV lower than the first, and the third 265 meV lower. That fits one threefold level which the crystal field has split, with a split-off energy of 255 meV, though the levels' orbitals weren't examined.", "Without the coupling, the conduction edge isn't a threefold level that lies clear of the other bands, so it gets no split-off energy.", "The remaining notes are on the crystal's structure and ground state.", "Another structure of this formula, one from Alexandria in space group R-3m, lies 9 meV per atom below the crystal."]}, "run_times": {"this_property": ["r²SCAN+SOC single point with band energies (4 atoms, 96 k-points, with a search for the band edges over many further k-points): 6 s on 16 vCPUs (AMD EPYC)."]}}